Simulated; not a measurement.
{"formula": "ScMnNiSi2", "space_group": "I-4m2", "property": "relaxed structure and formation energy", "method": {"name": "r²SCAN", "program": "dft", "known_error": "On magnetic metals in our tests, it missed measured formation enthalpies by 0.08 eV per atom and volumes by 2% on average. Its competing phases and elements may have used any of our builds. Put on one zero, their energies agreed within 0.13 meV per atom in nine of ten, but about one magnetic run in fifty ended in another state."}, "notes": ["A learned potential took the relaxation's first steps, and DFT finished it. No distortion of lower symmetry was looked for, except any that an order of spins or orbitals brings, so the crystal may be unstable against one.", "The hull is built from a list of measured and predicted phases of these elements, in the same method. Most of those were relaxed by a learned potential and then loosely by DFT, which in a few left the potential's cell as it was.", "In our tests the cohesive energies of 22 transition metals missed by 0.4 eV per atom on average, and a compound carries its elements' errors in proportion.", "The states at the Fermi level are averaged over about 0.1 eV.", "Our list of phases has no other structure of this formula, so none was compared.", "r²SCAN can give a metal moments that are too large, or that the real one lacks, and can choose the wrong order."], "caution": "Some of these results are doubtful; see the notes after them.", "structure": {"cell": {"a": 3.793, "c": 10.13}, "sites": [["Sc", "2a", 0, 0, 0], ["Mn", "2c", 0, 0.5, 0.25], ["Ni", "2d", 0, 0.5, 0.75], ["Si", "4e", 0, 0, 0.3863]], "relaxed_in": "r²SCAN", "before_relaxation": {"source": "a calculated one from the Open Quantum Materials Database", "space_group": "I-4m2", "cell": {"a": 3.83, "c": 9.594}, "sites": [["Sc", "2a", 0, 0, 0], ["Mn", "2c", 0, 0.5, 0.25], ["Ni", "2d", 0, 0.5, 0.75], ["Si", "4e", 0, 0, 0.3765]]}}, "values": {"formation_energy_eV_per_atom": -0.66, "energy_above_hull_meV_per_atom": 42, "cohesive_energy_eV_per_atom": 4.91, "band_gap_eV": 0.0, "states_at_fermi_level_per_eV_per_atom": 0.46, "unenhanced_sommerfeld_coefficient_mJ_per_K2_per_mol_of_atoms": 1.07, "density_g_per_cm3": 4.89, "volume_Å3_per_atom": 14.57, "magnetic_order": "antiferromagnetic", "kind_of_order_is_decided_in_this_method": true, "net_moment_μB_per_formula_unit": 0.0, "dimensions_of_bonding": 3, "is_polar": false, "nearest_neighbours_Å": {"Si–Si": 2.3, "Mn–Si": 2.35, "Ni–Si": 2.35, "Sc–Si": 2.92}, "neighbours": {"Sc": "8 Si at 2.92 Å, 4 Mn at 3.16 Å and 4 Ni at 3.16 Å", "Mn": "4 Si at 2.35 Å, 4 Ni at 2.68 Å and 4 Sc at 3.16 Å [distorted cuboctahedron]", "Ni": "4 Si at 2.35 Å, 4 Mn at 2.68 Å and 4 Sc at 3.16 Å [distorted cuboctahedron]", "Si": "1 Si at 2.30 Å, 2 Mn at 2.35 Å, 2 Ni at 2.35 Å and 4 Sc at 2.92 Å"}, "shortest_distances_of_other_pairs_Å": {"Sc–Sc": 3.79, "Mn–Mn": 3.79, "Ni–Ni": 3.79}, "lowest_mixture_of_other_formulas": [{"formula": "Sc3Ni2Si4", "space_group": "Pnma", "share_of_atoms": 0.36, "formation_energy_eV_per_atom": -0.863, "structure_is_from": "the Materials Project"}, {"formula": "Mn5Si3", "space_group": "P6_3/mcm", "share_of_atoms": 0.32, "formation_energy_eV_per_atom": -0.378, "structure_is_from": "the Materials Project"}, {"formula": "Sc3Ni4Si4", "space_group": "Immm", "share_of_atoms": 0.22, "formation_energy_eV_per_atom": -0.863, "structure_is_from": "the Materials Project"}, {"formula": "ScNi2Si2", "space_group": "I4/mmm", "share_of_atoms": 0.1, "formation_energy_eV_per_atom": -0.806, "structure_is_from": "the Materials Project"}], "energy_above_that_mixture_meV_per_atom": 42}, "notes_on_the_results": {"notes": ["The formation energy is relative to hcp Sc (ferromagnetic in r²SCAN, unlike the real metal; the moments lower that metal by about 40 meV per Sc atom), antiferromagnetic δ-Mn (lower in r²SCAN than its usual form), ferromagnetic fcc Ni and diamond Si.", "In its magnetic order, a distortion strains the crystal by up to 0.5%, which is averaged out in the structure that is given."]}, "run_times": {"relaxation_and_ground_state": ["The learned potential PET-OMat, first guess at the structure, which DFT may not use (5 atoms): 13 s on 4 vCPUs (Intel Xeon).", "r²SCAN single point, 7 runs (spin-polarised): from 7 s (5 atoms, 147 k-points) to 20 s (10 atoms, 256 k-points, light settings) on 4 vCPUs (AMD EPYC), summing to 94 s.", "r²SCAN single point, 5 runs (spin-polarised): from 10 s (10 atoms, 288 k-points, light settings) to 76 s (20 atoms, 576 k-points) on 16 vCPUs, summing to 2.5 min.", "r²SCAN relaxation (5 atoms, 512 k-points, spin-polarised, 6 steps): 24 s on 4 vCPUs (AMD EPYC).", "r²SCAN relaxation, 2 runs (spin-polarised, 6 steps): 24 s (10 atoms, 288 k-points) and 36 s (20 atoms, 144 k-points) on 16 vCPUs (AMD EPYC).", "r²SCAN single point with band energies (20 atoms, 576 k-points, bands at 160 k-points, spin-polarised): 1.8 min on 16 vCPUs (AMD EPYC).", "Together these used 94 vCPU-minutes."]}}